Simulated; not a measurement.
{"formula": "Cs2CePr2Se6", "space_group": "C2/m", "property": "band gap", "method": {"name": "HSE06, without phonons or spin–orbit coupling", "program": "our DFT code", "known_error": "In our three tests on gaps that end in an empty f level, HSE06 without spin–orbit coupling lay 0 to 1.1 eV above the measured optical gap."}, "notes": ["Real 4f levels can lie within the gap, and absorb light below it.", "Coordinates of k are in the reciprocal axes of the conventional cell.", "The remaining notes are on the crystal's structure and ground state.", "Pr is calculated as trivalent, with its 4f electrons held in the core, so their moment and levels are left out. Its PAW file is pslibrary's, regenerated with an added f projector that was set by agreement with VASP.", "r²SCAN leaves the 4f electron of trivalent Ce at the Fermi level, which can make an insulator a metal. A partly filled 4f shell has several states in r²SCAN, and a calculation can end in one that is up to 0.1 eV per atom above the lowest."], "caution": "The crystal's structure or ground state is in some doubt; see the notes after the results.", "values": {"band_gap_eV": 2.14, "gap_type": "direct", "valence_top_at": "zone-boundary point k = (0, 1, 0)", "conduction_bottom_at": "zone-boundary point k = (0, 1, 0)", "least_direct_gap_eV": 2.14}, "structure": {"cell": {"a": 7.457, "b": 12.868, "c": 8.83, "beta": 106.73}, "sites": [["Cs", "4g", 0, 0.1702, 0], ["Ce", "2c", 0, 0, 0.5], ["Pr", "4h", 0, 0.3336, 0.5], ["Se", "4i", 0.2561, 0, 0.3127], ["Se", "8j", 0.2248, 0.1608, 0.6878]], "relaxed_in": "r²SCAN+rVV10", "starting_structure": "a calculated one from the Alexandria database"}, "ground_state": {"method": "r²SCAN+rVV10", "program": "our DFT code", "energy_above_hull_meV_per_atom": 38, "band_gap_eV": 1.19, "magnetic_order_without_the_4f_moments_of_Pr": "none"}, "notes_on_the_results": {"notes": ["The conduction bands are as low at the zone-boundary point k = (0.5, 0.5, −0.5), to within 0.01 eV.", "The remaining notes are on the crystal's structure and ground state.", "Its Ce comes out tetravalent, with no moment, which is doubtful in a compound without N, O, F or Cl: in our tests Ce was trivalent in all 30 such compounds that had a gap and a measured structure, though most of their formulas ask for that. So the real crystal, if it exists, may have moments on Ce, and then a narrower gap or none, whatever the method's usual error."]}, "run_times": {"this_property": ["Our DFT code, HSE06 single point with band energies (11 atoms, 45 k-points, bands at 5 k-points): 3.4 min on 32 vCPUs (Intel Xeon)."]}}